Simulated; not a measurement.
{"formula": "Y3Pd7As4", "space_group": "C2/m", "property": "Bader charges", "method": {"name": "r²SCAN, with Bader's analysis of the density", "program": "our DFT code", "known_error": "In our tests on over 100 crystals, our DFT code's and VASP's mean charges of an element differed by 0.01 e in the median, and by about 0.3 e at most, in perchlorates, where our DFT code's match a calculation with all the electrons."}, "notes": ["Sites are numbered by element in the order of the structure's list, and are given only where an element's atoms differ by 0.05 e or more.", "A Bader charge is not an oxidation state: in a salt it's usually smaller, and in an alloy it also counts how the atoms share the space.", "Our own script averages the atoms' charges, and gives any maximum of the density on a bond between two like atoms of a non-metal or metalloid to those atoms.", "Electrons between the atoms, as in an electride, count as an atom's unless the density has a maximum there."], "values": {"mean_charges_e": {"Y": 1.79, "Pd": -0.41, "As": -0.62}, "charges_of_unlike_sites_e": {"Pd1": -0.52, "Pd2": -0.42, "Pd3": -0.4, "Pd4": -0.37, "As1": -0.43, "As2": -0.8}, "mean_basin_volumes_Å3": {"Y": 14.8, "Pd": 18.1, "As": 19.4}}, "structure": {"cell": {"a": 15.623, "b": 4.11, "c": 9.574, "beta": 125.91}, "sites": [["Y", "2a", 0, 0, 0], ["Y", "4i", 0.3204, 0, 0.3263], ["Pd", "2c", 0, 0, 0.5], ["Pd", "4i", 0.1662, 0, 0.4274], ["Pd", "4i", 0.3057, 0, 0.9753], ["Pd", "4i", 0.4875, 0, 0.7047], ["As", "4i", 0.1056, 0, 0.8214], ["As", "4i", 0.3417, 0, 0.7494]], "relaxed_in": "r²SCAN", "starting_structure": "a calculated one from the Alexandria database"}, "ground_state": {"method": "r²SCAN", "program": "our DFT code", "energy_above_hull_meV_per_atom": 0, "magnetic_order": "none"}, "run_times": {"this_property": ["Our DFT code, r²SCAN single point with Bader charges (14 atoms, 400 k-points): 26 s on 16 vCPUs (AMD EPYC)."]}}